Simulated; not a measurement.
{"formula": "La2Co", "space_group": "P-1", "property": "magnetic ground state among collinear orders", "method": {"name": "r²SCAN", "program": "dft", "known_error": "On metals of V to Ni other than oxides and halides in our tests, it told rightly whether a magnet has a net moment or is an antiferromagnet in 82 of 96, made strong magnets' net moments 14% too large on average, and gave moments to 13 of 22 that have no magnetic order. Its competing phases and elements may have used any of our builds. Put on one zero, their energies agreed within 0.13 meV per atom in nine of ten, but about one magnetic run in fifty ended in another state."}, "notes": ["The moments are spins alone, and a site's is that within a sphere whose radius is about 0.4 of its atom's shortest bond.", "The polarisation is averaged over about 0.1 eV.", "Moments that are too large can reverse the polarisation's sign, as they do in iron.", "r²SCAN puts the magnetic metals Cr, Fe and Co too low in energy beside many of their compounds, so one that has been made can seem unstable, most of all where that element is among its competing phases.", "In our tests r²SCAN made most magnetic metals' net moments too large, a few by over half. A weak moment can be several times too large, and even a large one may not be real."], "caution": "Some of these results are doubtful; see the notes after them.", "structure": {"cell": {"a": 4.076, "b": 6.225, "c": 7.19, "alpha": 102.98, "beta": 100.64, "gamma": 92.32}, "sites": [["La", "2i", 0.0501, 0.3017, 0.2119], ["La", "2i", 0.359, 0.1959, 0.6873], ["Co", "2i", 0.2832, 0.6688, 0.5338]], "relaxed_in": "r²SCAN", "starting_structure": "a calculated one from the Alexandria database"}, "values": {"magnetic_order": "ferromagnetic", "kind_of_order_is_decided_in_this_method": true, "net_moment_μB_per_formula_unit": 0.54, "magnetisation_T": 0.073, "site_moments_μB": {"Co": 0.43}, "spin_polarisation_at_fermi_level_percent": 36, "list_of_orders": [{"order": "parallel spins", "energy_meV_per_magnetic_atom": 0}, {"order": "spins opposed in none of the Co–Co pairs at 2.82 Å, all at 2.95 Å, all at 4.58 Å and none at 6.91 Å (0.2 μB on Co)", "energy_meV_per_magnetic_atom": 14.2}, {"order": "spins opposed in none of the Co–Co pairs at 2.82 Å, all at 2.95 Å, none at 4.58 Å and none at 6.91 Å (0.2 μB on Co)", "energy_meV_per_magnetic_atom": 14.6}, {"order": "spins opposed in all of the Co–Co pairs at 2.82 Å, none at 2.95 Å, all at 4.58 Å and none at 6.91 Å (0.3 μB on Co)", "energy_meV_per_magnetic_atom": 15.0}]}, "ground_state": {"method": "r²SCAN", "program": "dft", "energy_above_hull_meV_per_atom": 56}, "notes_on_the_results": {"notes": ["By their coarse meshes of k-points, the list's energies can be several meV off.", "Another structure of this formula, one from Alexandria in space group Pnma, lies 27 meV per atom below the crystal.", "This is the lowest state found from 18 collinear starts. The list's distances and energies, per Co, are from rougher runs with fewer k-points, on the structure relaxed from parallel spins. With the two compared states relaxed and with the full k-points, the best other state lies 12.2 meV per Co higher. The list leaves out further states, from +15.6 up."]}}